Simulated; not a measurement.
{"formula": "Gd2Mo4O15", "space_group": "P-1", "property": "electric field gradients and quadrupole couplings", "method": {"name": "r²SCAN", "program": "dft", "known_error": "In our tests on 74 crystals, none a known magnet or with a U, 83 quadrupole couplings lay typically 10% from the measured ones, but small ones can be far off, and in four salts with nearly degenerate d orbitals Fe's Mössbauer splittings were mostly 1.6 to 3 times too large."}, "notes": ["The gradients are for atoms at rest. Vzz is the tensor's principal value of largest size. A coupling is the size of eQVzz/h, for the isotope's tabulated quadrupole moment Q (Stone, IAEA, INDC(NDS)-0833, 2021). A site's number counts its element's sites in the structure's order.", "Spin–orbit coupling is left out, which can move the gradients at and beside Gd. In our tests it moved some heavy elements' by next to nothing, and Bi's in Bi₂Se₃ by over half.", "The gradient at Gd1, Gd2 and Gd3 is less sure than the known error says: in our tests on three metals, Gd's was 0.4 to 1.6 times the measured one.", "The gradients are those of the magnetic state, whose order, uneven filling of the orbitals or slight distortion can give a site a gradient or an asymmetry that the structure's symmetry forbids. Where it makes a site's atoms differ, the largest is given. An NQR line leaves out the hyperfine field of that order, which would split it.", "The remaining notes are on the crystal's structure and ground state.", "The gap in r²SCAN is typically 20 to 30% too narrow, by our tests.", "r²SCAN can choose the wrong magnetic order, or give one to a crystal that really has none."], "caution": "Some of these results are doubtful; see the notes after them.", "structure": {"cell": {"a": 9.344, "b": 10.924, "c": 11.472, "alpha": 104.42, "beta": 109.26, "gamma": 108.98}, "sites": [["Gd", "2i", 0.2142, 0.5561, 0.5894], ["Gd", "2i", 0.2355, 0.7239, 0.1754], ["Gd", "2i", 0.3358, 0.1598, 0.7981], ["Mo", "2i", 0.0664, 0.3687, 0.2023], ["Mo", "2i", 0.0859, 0.8115, 0.4473], ["Mo", "2i", 0.0885, 0.032, 0.1818], ["Mo", "2i", 0.2666, 0.4823, 0.9188], ["Mo", "2i", 0.4153, 0.2771, 0.5187], ["Mo", "2i", 0.4765, 0.0654, 0.1337], ["O", "1a", 0, 0, 0], ["O", "2i", 0.0301, 0.4349, 0.3419], ["O", "2i", 0.0339, 0.6594, 0.4881], ["O", "2i", 0.0529, 0.4204, 0.8865], ["O", "2i", 0.0954, 0.0049, 0.8013], ["O", "2i", 0.1034, 0.1993, 0.666], ["O", "2i", 0.1085, 0.8783, 0.1671], ["O", "2i", 0.1199, 0.7132, 0.9491], ["O", "2i", 0.1485, 0.2452, 0.2251], ["O", "2i", 0.1892, 0.9655, 0.5939], ["O", "2i", 0.2197, 0.51, 0.1984], ["O", "2i", 0.2271, 0.8078, 0.3774], ["O", "2i", 0.2453, 0.1178, 0.3807], ["O", "2i", 0.2896, 0.5169, 0.7825], ["O", "2i", 0.3259, 0.1103, 0.1653], ["O", "2i", 0.3344, 0.3545, 0.9448], ["O", "2i", 0.3324, 0.786, 0.7524], ["O", "2i", 0.3409, 0.4035, 0.5474], ["O", "2i", 0.3836, 0.6447, 0.0655], ["O", "2i", 0.4156, 0.0596, 0.9602], ["O", "2i", 0.4159, 0.6649, 0.5213], ["O", "2i", 0.4535, 0.9268, 0.198], ["O", "2i", 0.4739, 0.2353, 0.6619]], "relaxed_in": "r²SCAN", "starting_structure": "a measured one from the Crystallography Open Database"}, "values": {"sites": {"Gd1": {"Vzz_1e21_V_per_m2": 9.63, "asymmetry": 0.44, "isotope": "155Gd", "quadrupole_coupling_size_MHz": 296, "highest_NQR_line_MHz": 153}, "Gd2": {"Vzz_1e21_V_per_m2": 13.8, "asymmetry": 0.58, "isotope": "155Gd", "quadrupole_coupling_size_MHz": 425, "highest_NQR_line_MHz": 224}, "Gd3": {"Vzz_1e21_V_per_m2": 10.4, "asymmetry": 0.49, "isotope": "155Gd", "quadrupole_coupling_size_MHz": 320, "highest_NQR_line_MHz": 167}, "Mo1": {"Vzz_1e21_V_per_m2": -2.32, "asymmetry": 0.89, "isotope": "95Mo", "quadrupole_coupling_size_MHz": 1.23, "highest_NQR_line_MHz": 0.332}, "Mo2": {"Vzz_1e21_V_per_m2": 3.74, "asymmetry": 0.14, "isotope": "95Mo", "quadrupole_coupling_size_MHz": 1.99, "highest_NQR_line_MHz": 0.594}, "Mo3": {"Vzz_1e21_V_per_m2": -6.52, "asymmetry": 0.45, "isotope": "95Mo", "quadrupole_coupling_size_MHz": 3.47, "highest_NQR_line_MHz": 1.0}, "Mo4": {"Vzz_1e21_V_per_m2": -3.64, "asymmetry": 0.65, "isotope": "95Mo", "quadrupole_coupling_size_MHz": 1.94, "highest_NQR_line_MHz": 0.543}, "Mo5": {"Vzz_1e21_V_per_m2": 3.08, "asymmetry": 0.73, "isotope": "95Mo", "quadrupole_coupling_size_MHz": 1.64, "highest_NQR_line_MHz": 0.453}, "Mo6": {"Vzz_1e21_V_per_m2": -10.9, "asymmetry": 0.57, "isotope": "95Mo", "quadrupole_coupling_size_MHz": 5.82, "highest_NQR_line_MHz": 1.65}, "O1": {"Vzz_1e21_V_per_m2": 6.04, "asymmetry": 0.25, "Vzz_axis": "at 12° to its shortest bond (to Mo)", "isotope": "17O", "quadrupole_coupling_size_MHz": 3.74, "highest_NQR_line_MHz": 1.11}, "O2": {"Vzz_1e21_V_per_m2": 2.81, "asymmetry": 0.59, "Vzz_axis": "towards a neighbouring Mo", "isotope": "17O", "quadrupole_coupling_size_MHz": 1.74, "highest_NQR_line_MHz": 0.493}, "O3": {"Vzz_1e21_V_per_m2": 3.52, "asymmetry": 0.77, "Vzz_axis": "towards a neighbouring Mo", "isotope": "17O", "quadrupole_coupling_size_MHz": 2.18, "highest_NQR_line_MHz": 0.599}, "O4": {"Vzz_1e21_V_per_m2": 2.5, "asymmetry": 0.83, "Vzz_axis": "towards a neighbouring Mo", "isotope": "17O", "quadrupole_coupling_size_MHz": 1.55, "highest_NQR_line_MHz": 0.421}, "O5": {"Vzz_1e21_V_per_m2": 3.19, "asymmetry": 0.63, "Vzz_axis": "at 89° to its shortest bond (to Mo)", "isotope": "17O", "quadrupole_coupling_size_MHz": 1.97, "highest_NQR_line_MHz": 0.555}, "O6": {"Vzz_1e21_V_per_m2": 2.57, "asymmetry": 0.68, "Vzz_axis": "at 12° to its shortest bond (to Mo)", "isotope": "17O", "quadrupole_coupling_size_MHz": 1.59, "highest_NQR_line_MHz": 0.443}, "O7": {"Vzz_1e21_V_per_m2": 3.1, "asymmetry": 0.55, "Vzz_axis": "at 75° to its shortest bond (to Mo)", "isotope": "17O", "quadrupole_coupling_size_MHz": 1.92, "highest_NQR_line_MHz": 0.547}, "O8": {"Vzz_1e21_V_per_m2": 1.87, "asymmetry": 0.21, "Vzz_axis": "towards a neighbouring Mo", "isotope": "17O", "quadrupole_coupling_size_MHz": 1.16, "highest_NQR_line_MHz": 0.344}, "O9": {"Vzz_1e21_V_per_m2": 4.66, "asymmetry": 0.04, "Vzz_axis": "towards a neighbouring Mo", "isotope": "17O", "quadrupole_coupling_size_MHz": 2.89, "highest_NQR_line_MHz": 0.866}, "O10": {"Vzz_1e21_V_per_m2": 2.65, "asymmetry": 0.56, "Vzz_axis": "towards a neighbouring Mo", "isotope": "17O", "quadrupole_coupling_size_MHz": 1.64, "highest_NQR_line_MHz": 0.467}, "O11": {"Vzz_1e21_V_per_m2": 2.1, "asymmetry": 0.27, "Vzz_axis": "towards a neighbouring Mo", "isotope": "17O", "quadrupole_coupling_size_MHz": 1.3, "highest_NQR_line_MHz": 0.385}, "O12": {"Vzz_1e21_V_per_m2": 2.55, "asymmetry": 0.46, "Vzz_axis": "towards a neighbouring Mo", "isotope": "17O", "quadrupole_coupling_size_MHz": 1.58, "highest_NQR_line_MHz": 0.456}, "O13": {"Vzz_1e21_V_per_m2": 4.9, "asymmetry": 0.35, "Vzz_axis": "at 21° to its shortest bond (to Mo)", "isotope": "17O", "quadrupole_coupling_size_MHz": 3.03, "highest_NQR_line_MHz": 0.89}, "O14": {"Vzz_1e21_V_per_m2": 2.77, "asymmetry": 0.26, "Vzz_axis": "towards a neighbouring Mo", "isotope": "17O", "quadrupole_coupling_size_MHz": 1.71, "highest_NQR_line_MHz": 0.508}, "O15": {"Vzz_1e21_V_per_m2": 1.47, "asymmetry": 0.33, "Vzz_axis": "at 25° to its shortest bond (to Mo)", "isotope": "17O", "quadrupole_coupling_size_MHz": 0.913, "highest_NQR_line_MHz": 0.268}, "O16": {"Vzz_1e21_V_per_m2": 2.27, "asymmetry": 0.33, "Vzz_axis": "towards a neighbouring Mo", "isotope": "17O", "quadrupole_coupling_size_MHz": 1.4, "highest_NQR_line_MHz": 0.412}, "O17": {"Vzz_1e21_V_per_m2": 2.67, "asymmetry": 0.47, "Vzz_axis": "towards a neighbouring Mo", "isotope": "17O", "quadrupole_coupling_size_MHz": 1.65, "highest_NQR_line_MHz": 0.476}, "O18": {"Vzz_1e21_V_per_m2": 2.39, "asymmetry": 0.97, "Vzz_axis": "towards a neighbouring Mo", "isotope": "17O", "quadrupole_coupling_size_MHz": 1.48, "highest_NQR_line_MHz": 0.393}, "O19": {"Vzz_1e21_V_per_m2": 3.68, "asymmetry": 0.44, "Vzz_axis": "towards a neighbouring Mo", "isotope": "17O", "quadrupole_coupling_size_MHz": 2.28, "highest_NQR_line_MHz": 0.66}, "O20": {"Vzz_1e21_V_per_m2": 3.46, "asymmetry": 0.56, "Vzz_axis": "towards a neighbouring Mo", "isotope": "17O", "quadrupole_coupling_size_MHz": 2.14, "highest_NQR_line_MHz": 0.61}, "O21": {"Vzz_1e21_V_per_m2": 2.68, "asymmetry": 0.85, "Vzz_axis": "towards a neighbouring Mo", "isotope": "17O", "quadrupole_coupling_size_MHz": 1.66, "highest_NQR_line_MHz": 0.449}, "O22": {"Vzz_1e21_V_per_m2": 3.96, "asymmetry": 0.84, "Vzz_axis": "towards a neighbouring Mo", "isotope": "17O", "quadrupole_coupling_size_MHz": 2.45, "highest_NQR_line_MHz": 0.666}, "O23": {"Vzz_1e21_V_per_m2": 2.95, "asymmetry": 0.47, "Vzz_axis": "towards a neighbouring Mo", "isotope": "17O", "quadrupole_coupling_size_MHz": 1.82, "highest_NQR_line_MHz": 0.526}}}, "ground_state": {"method": "r²SCAN", "program": "dft", "energy_above_hull_meV_per_atom": 0, "magnetic_order": "antiferromagnetic", "kind_of_order_is_decided_in_this_method": false}, "notes_on_the_results": {"notes": ["By Löwdin's projections, O1's p orbital along the axis of Vzz holds 1.51 electrons, and the two across it 1.66 each on average; O13's p orbital along the axis of Vzz holds 1.53 electrons, and the two across it 1.66 each on average; O9's p orbital along the axis of Vzz holds 1.53 electrons, and the two across it 1.68 each on average. These counts move charge from anions to cations, so they compare only between sites with like neighbours, and to about 0.03 electron. In our tests an imbalance of under 0.2 electron followed the gradient poorly.", "Where the asymmetry is near 1, Vzz's sign and axis say little.", "The remaining notes are on the crystal's structure and ground state.", "The magnetic order is undecided, since the lowest states are too close to rank with confidence."]}, "run_times": {"this_property": ["r²SCAN single point with electric field gradients (63 atoms, 48 k-points, spin-polarised): 9.6 min on 16 vCPUs (AMD EPYC).", "r²SCAN single point (63 atoms, 48 k-points, spin-polarised): 13 min on 16 vCPUs (AMD EPYC).", "Together these used 6.0 vCPU-hours."]}}